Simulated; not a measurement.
{"formula": "BaCeBr6", "space_group": "Cc", "property": "refractive index and optical absorption", "method": {"name": "r²SCAN+rVV10 by independent particles, moved to HSE06's gap, without excitons, local fields, phonons or spin–orbit coupling", "program": "dft", "known_error": "In our tests on 54 crystals with direct gaps over 1.2 eV, it missed the refractive index measured below the gap by 3% on average, while Abbe numbers were about a quarter too high, and absorption near the edge was often only half the measured."}, "notes": ["r²SCAN+rVV10 misplaces the f levels of Ce, so the transitions from or to them are unreliable.", "The onsets share the error of HSE06's gap. In our three tests on gaps that end in an empty f level, HSE06 without spin–orbit coupling lay 0 to 1.1 eV above the measured optical gap.", "The remaining notes are on the crystal's structure and ground state.", "r²SCAN leaves the 4f electron of trivalent Ce at the Fermi level, which can make an insulator a metal. A partly filled 4f shell has several states in r²SCAN, and a calculation can end in one that is up to 0.1 eV per atom above the lowest.", "The gap of a halide in r²SCAN+rVV10 is typically 25 to 35% too narrow, by our tests."], "caution": "Some of these results are doubtful; see the notes after them.", "structure": {"cell": {"a": 7.707, "b": 12.979, "c": 12.223, "beta": 101.42}, "sites": [["Ba", "4a", 0, 0.082, 0], ["Ce", "4a", 0.0268, 0.4178, 0.0895], ["Br", "4a", 0.1851, 0.2959, 0.9471], ["Br", "4a", 0.0766, 0.4139, 0.4567], ["Br", "4a", 0.2002, 0.1241, 0.4535], ["Br", "4a", 0.3751, 0.449, 0.2166], ["Br", "4a", 0.3529, 0.0589, 0.1969], ["Br", "4a", 0.4581, 0.257, 0.7009]], "relaxed_in": "r²SCAN+rVV10", "starting_structure": "a guess, made by putting other elements into another crystal's structure, and relaxing or resizing it with learned potentials"}, "values": {"refractive_index_at_long_wavelengths": 1.94, "electronic_permittivity": 3.77, "refractive_index_at_589_nm": 2.09, "refractive_index_at_589_nm_by_polarisation": {"at 34° from c": 2.06, "at 23° from a": 2.09, "along b": 2.12}, "birefringence_at_long_wavelengths": 0.05, "birefringence_at_589_nm": 0.067, "abbe_number": null, "onset_of_direct_absorption_at_1_per_μm_eV": 2.59, "onset_above_band_gap_eV": 0.15, "onset_of_direct_absorption_at_10_per_μm_eV": 2.83, "direct_absorption_at_589_nm_per_μm": 0, "efficiency_of_an_ideal_solar_cell_0.5_μm_thick_by_direct_absorption_percent": 10.9}, "ground_state": {"method": "r²SCAN+rVV10", "program": "dft", "energy_above_hull_meV_per_atom": 52, "magnetic_order": "none"}, "notes_on_the_results": {"notes": ["Every transition is moved up by 1.13 eV, which makes the least direct gap 2.44 eV, as in HSE06. That is also its band gap.", "The transition across r²SCAN+rVV10's least direct gap, at Γ, is forbidden or nearly so: its Kane energy 2|p|²/m is under 0.01 eV. No transition at that point up to 3.0 eV higher has a mean Kane energy of 1 eV.", "Some polarisation reaches 1 per μm at 2.50 eV, and at 2.61 eV all of them do, a spread of 0.11 eV. The first polarisation lies along c and the last at 16° from a, 62° apart. In between, the strongest absorption falls back to 0.76 per μm, at 2.55 eV.", "Up to 9 eV, the mean ε₂, smoothed by 0.1 eV, has peaks of 2.7 at 3.0 eV, 1.9 at 4.9 eV and 3.2 at 6.7 eV.", "The mean index rises by 0.2774 from 656 to 486 nm, for an Abbe number of 3.9, which doesn't count, since the crystal absorbs at or near those wavelengths.", "Sunlight (AM1.5G) offers 6.9 mA/cm² above the band gap of 2.44 eV, of which a film 500 nm thick on a mirror, with no reflection at its front, absorbs 5.6. With only the radiative loss of a perfect absorber with that gap, a film's efficiency would be 10.9%.", "Spin–orbit coupling, which is left out, narrows the band gap by 0.09 eV, and may move the onsets by as much.", "The remaining notes are on the crystal's structure and ground state.", "The crystal's relaxation moved far from the starting structure.", "The crystal's strongest bonds, judged by their lengths, formed layers before its relaxation, and now form a three-dimensional network.", "Its Ce comes out tetravalent, with no moment, which is doubtful in a compound without N, O, F or Cl: in our tests Ce was trivalent in all 30 such compounds that had a gap and a measured structure, though most of their formulas ask for that. So the real crystal, if it exists, may have moments on Ce, and then a narrower gap or none, whatever the method's usual error."]}, "run_times": {"this_property": ["HSE06 single point with band energies (16 atoms, 30 k-points, bands at 4 k-points): 8.7 min on 32 vCPUs (Intel Xeon).", "r²SCAN+rVV10 single point with independent-particle optics (16 atoms, 30 k-points, 199 bands, k·p interpolation between the k-points): 1.7 min on 4 vCPUs (AMD EPYC).", "r²SCAN+rVV10 single point with independent-particle optics (16 atoms, 30 k-points, 1 k-point for the optics, 62 empty bands): 1.9 min on 4 vCPUs (AMD EPYC).", "Together these used 4.9 vCPU-hours."]}}